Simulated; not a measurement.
{"formula": "Ba2ErCu3O6", "space_group": "P4/mmm", "property": "Bader charges", "method": {"name": "r²SCAN+U (U = 3 eV on Cu), with Bader's analysis of the density", "program": "our DFT code", "known_error": "In our tests on ten compounds of lanthanides with 4f in the core, our DFT code's charge on the lanthanide was 0.03 to 0.08 e higher than VASP's, and no other element's differed by more."}, "notes": ["Sites are numbered by element in the order of the structure's list, and are given only where an element's atoms differ by 0.05 e or more.", "A Bader charge is not an oxidation state: in a salt it's usually smaller, and in an alloy it also counts how the atoms share the space.", "Our own script averages the atoms' charges, and gives any maximum of the density on a bond between two like atoms of a non-metal or metalloid to those atoms.", "The remaining notes are on the crystal's structure and ground state.", "Er is calculated as trivalent, with its 4f electrons held in the core, so their moment and levels are left out. Its PAW file is pslibrary's, regenerated with an added f projector that was set by agreement with VASP.", "In our tests on ten oxides and oxychlorides of divalent Cu, the gap in r²SCAN with a U missed measured ones by 0.4 eV on average, and was from 1.0 too narrow to 0.4 too wide.", "r²SCAN+U can choose the wrong magnetic order, or give one to a crystal that really has none."], "values": {"mean_charges_e": {"Ba": 1.53, "Er": 2.21, "Cu": 0.86, "O": -1.31}, "charges_of_unlike_sites_e": {"Cu1": 0.38, "Cu2": 1.1}, "mean_basin_volumes_Å3": {"Ba": 23.6, "Er": 12.1, "Cu": 13.7, "O": 12.4}}, "structure": {"cell": {"a": 3.841, "c": 11.858}, "sites": [["Ba", "2g", 0, 0, 0.3044], ["Er", "1a", 0, 0, 0], ["Cu", "1d", 0.5, 0.5, 0.5], ["Cu", "2h", 0.5, 0.5, 0.1354], ["O", "2h", 0.5, 0.5, 0.3472], ["O", "4i", 0, 0.5, 0.1181]], "relaxed_in": "r²SCAN+U (U = 3 eV on Cu)", "starting_structure": "a calculated one from the Open Quantum Materials Database"}, "ground_state": {"method": "r²SCAN+U", "program": "our DFT code", "energy_above_hull_meV_per_atom": 0, "magnetic_order_without_4f_moments": "antiferromagnetic"}, "run_times": {"this_property": ["Our DFT code, r²SCAN+U single point with Bader charges (24 atoms, 100 k-points, spin-polarised): 27 s on 16 vCPUs (AMD EPYC)."]}}